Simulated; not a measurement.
{"formula": "Sr2Co2O5", "space_group": "Pm", "property": "magnetic ground state among collinear orders", "method": {"name": "r²SCAN+U (U = 2.3 eV on Co)", "program": "dft", "known_error": "On oxides and halides with a U in our tests, it told rightly whether a magnet has a net moment or is an antiferromagnet in 158 of 184, missed measured ordered moments by 0.3 μB on average, and gave an order to 10 of 11 that really have none. Its competing phases and elements may have used any of our builds. Put on one zero, their energies agreed within 0.13 meV per atom in nine of ten, but about one magnetic run in fifty ended in another state."}, "notes": ["The moments are spins alone, and a site's is that within a sphere whose radius is about 0.4 of its atom's shortest bond.", "A label such as Co6 counts that element's sites, in the structure's order.", "The polarisation is averaged over about 0.1 eV.", "With a U, an order of the d orbitals can distort a crystal far more than it really does."], "caution": "Some of these results are doubtful; see the notes after them.", "values": {"magnetic_order": "ferrimagnetic", "kind_of_order_is_decided_in_this_method": false, "net_moment_μB_per_formula_unit": 0.0, "site_moments_μB": {"Co6": 2.1, "Co5": 2.06, "Co4": 2.65, "Co1": -2.78, "Co2": -2.77, "Co3": -2.92, "O4": -0.19, "O1": -0.31, "O2": -0.31, "O3": -0.2, "O9": -0.2, "O8": 0.27, "O12": -0.37, "O5": -0.2, "O10": -0.05, "O7": -0.05, "O11": -0.05, "O6": -0.05}, "spin_polarisation_at_fermi_level_percent": 75, "whole_band_gap_of_the_insulating_spin_eV": 1.57, "list_of_orders": [{"order": "spins opposed in none of the Co–Co pairs at 3.38 Å, none at 3.84 Å and all at 4.05 Å", "energy_meV_per_magnetic_atom": -21}, {"order": "the ground state's order (spins opposed in half of the Co–Co pairs at 3.38 Å, none at 3.84 Å and 3/4 at 4.05 Å)", "energy_meV_per_magnetic_atom": -19.6}, {"order": "spins opposed in all of the Co–Co pairs at 3.38 Å, none at 3.84 Å and half at 4.05 Å", "energy_meV_per_magnetic_atom": -16.7}, {"order": "spins opposed in half of the Co–Co pairs at 3.38 Å, none at 3.84 Å and half at 4.05 Å", "energy_meV_per_magnetic_atom": -15.2}, {"order": "parallel spins", "energy_meV_per_magnetic_atom": 0}, {"order": "spins opposed in all of the Co–Co pairs at 3.38 Å, all at 3.84 Å and all at 4.05 Å", "energy_meV_per_magnetic_atom": 58}]}, "structure": {"cell": {"a": 5.369, "b": 16.111, "c": 5.511, "beta": 90.06}, "sites": [["Sr", "2c", 0, 0.1385, 0], ["Sr", "2c", 0.0017, 0.356, 0.9768], ["Sr", "2c", 0.4998, 0.1385, 0.478], ["Sr", "2c", 0.5034, 0.357, 0.4992], ["Co", "1a", 0.464, 0, 0.9261], ["Co", "1a", 0.964, 0, 0.5522], ["Co", "1b", 0.0506, 0.5, 0.4112], ["Co", "1b", 0.5422, 0.5, 0.0399], ["Co", "2c", 0.0018, 0.2427, 0.4885], ["Co", "2c", 0.5019, 0.2437, 0.9897], ["O", "1a", 0.1084, 0, 0.8714], ["O", "1a", 0.6087, 0, 0.6072], ["O", "1b", 0.385, 0.5, 0.358], ["O", "1b", 0.8968, 0.5, 0.1164], ["O", "2c", 0.0133, 0.107, 0.4536], ["O", "2c", 0.2501, 0.255, 0.2384], ["O", "2c", 0.2521, 0.2447, 0.7373], ["O", "2c", 0.4937, 0.3952, 0.9505], ["O", "2c", 0.5124, 0.1072, 0.024], ["O", "2c", 0.7512, 0.2547, 0.2413], ["O", "2c", 0.7528, 0.2442, 0.739], ["O", "2c", 0.9852, 0.4003, 0.5355]], "relaxed_in": "r²SCAN+U (U = 2.3 eV on Co)", "starting_structure": "a calculated one from the Open Quantum Materials Database"}, "ground_state": {"method": "r²SCAN+U", "program": "dft", "energy_above_hull_meV_per_atom": 25}, "notes_on_the_results": {"notes": ["Another order lies about as low in the rougher runs, and the net moment is small, so the kind of order isn't decided.", "By their coarse meshes of k-points, the list's energies can be several meV off.", "The crystal's relaxation began in space group Pnma with 36 atoms in the primitive cell, and didn't keep that symmetry.", "Another structure of this formula, one from the Materials Project in space group Pnma, lies 23 meV per atom below the crystal.", "Spins are opposed in all of the Co3–Co4 pairs at 3.34 Å and in none of the Co1–Co2 pairs at 3.38 Å. The pairs that O bridges at over 140° are Co–O–Co at 3.85 Å (169 to 179°) and 4.14 Å (157°), all parallel; and Co–O–Co at 3.93 Å (155°) and 3.95 Å (156°), all opposed.", "This is the lowest state found from 29 collinear starts. The list's distances and energies, per Co, are from rougher runs with fewer k-points, on the structure relaxed from parallel spins. With the two compared states relaxed and with the full k-points, this state lies 38 meV per Co below parallel spins. The order that is lowest in the list ends 13.2 meV per Co above this one. The list leaves out further states, from −11.4 up.", "The electrons with a U may settle in several states, and this is the lowest that a search found in this cell. The orbitals with a U have less symmetry than the starting structure, and the atoms were free to follow.", "It is a half-metal, with its gap in the spin of the negative moments. The polarisation's average reaches an edge of that gap, so the polarisation isn't a half-metal's 100% in the other spin, and the crystal may only be near one.", "The crystal comes out as a metal with its U, which suits insulators: a U favours moments, and an order of charges or orbitals that would open a gap can be missed."]}}